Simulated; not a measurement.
{"material": "amorphous SiO₂/largely crystalline HfO₂ with an oxide layer of 75% Ba and 25% Rb", "family": "dipole layers between amorphous silica and largely crystalline hafnia", "design": {"dopant": "Ba", "codopant": "Rb", "share": 25}, "added_cations_1e14_per_cm2": {"Ba": 5.44, "Rb": 1.81}, "method": "Learned potentials made this structure. NEP89 quenched the two films, and PET-MAD relaxed them, and then, with every mass set to 25 u, melted the middle of the stack at 5000 K, held it at 3200 K for 4.5 ps, cooled it to 1400 K in 9 ps and then to 100 K, and relaxed it. r²SCAN at 500 eV (PAW, Γ point, dipole correction) then relaxed it for up to 12 steps, towards 0.12 eV/Å. Atoms tagged 0 stayed where the potentials put them, and those tagged 2 moved as one body. The undoped stacks' and crystalline oxides' values were calculated beforehand in the DFT code, with the same PAW files. A threshold shift is the vacuum step of a blank, which is the same stack with a layer of HfO₂, less this stack's.", "check_against_measurements": "This method missed its check: for six elements, differences between mean shifts were 0.32 V off, where 0.25 was allowed and predicting no change gives 0.44. That supports a large change's direction, and not its size. The other quantities are unchecked. No measured shift was compared for Ba. No measured shift was compared for Rb.", "limits": "There is no silicon channel, gate metal or fixed charge, and the layer was put at the interface by hand. The potentials have no explicit long-range electrostatics. PET-MAD's energies favour large dipoles more than r²SCAN's do, so it probably exaggerates differences between layers. The slab's free faces can set its gap. The melt's height is fixed by an assumed volume for each oxide, which the added thickness mostly repeats.", "note": "This is one small glass. Its step scatters from glass to glass by 0.6 to 1.2 V, depending on the layer, so only the mean of many is a prediction. A state's shares are as the DFT code divides it among the atoms, and another division would give other shares.", "zero_of_the_shifts": "The blank only adds HfO₂ to HfO₂, which should shift nothing, yet its vacuum step lies 0.26 ± 0.05 V from that of the stack with no layer, for an unknown cause. So the zero of these shifts is unsure by about that much, and those from the blank were mostly more negative than the measured ones.", "threshold_shift_of_all_cells_V": {"mean": -1.419, "standard_error": 0.091, "cells": 123, "mean_from_the_stack_with_no_layer": -1.155}, "r2SCAN": {"vacuum_step_hafnia_less_silica_eV": -0.914, "slab_gap_eV": 3.976, "highest_filled_state_shares": {"Si": 0.04, "O": 0.95, "Hf": 0.0, "Ba": 0.01, "Rb": 0.0}, "lowest_empty_state_shares": {"Si": 0.0, "O": 0.39, "Hf": 0.61, "Ba": 0.0, "Rb": 0.0}, "threshold_shift_V": -0.047, "largest_force_left_eV_per_angstrom": 0.038, "dopants": {"Ba": {"effective_coordination_number": 5.75, "oxygen_bond_angstrom": 2.729, "share_of_its_oxygens_on_Si": 0.63, "share_of_its_oxygens_on_Hf": 0.37}, "Rb": {"effective_coordination_number": 4.51, "oxygen_bond_angstrom": 2.844, "share_of_its_oxygens_on_Si": 0.7, "share_of_its_oxygens_on_Hf": 0.3}}, "Si_O_Si_bridges": 45, "oxygens_on_one_Si": 7, "O_O_bonds": 0}, "structure_from_the_learned_potentials": {"cell_angstrom": [10.5, 10.5, 30.0], "elements": "Si O Si O O Si Si O Si O O O O Si O Si O O O O Si O Si O O Si Si Si O O O O Si O O Si O O O Si O O O Si O Si O O O O O O O Si Si O O O O O O O Si Si Si O Si O O Si O O Hf Hf Hf Hf Hf O O O Hf Hf O Hf Hf O O O O O O Hf O O O O O O Hf Hf O Hf O O O O O O Hf O O O Hf O Hf O Hf Hf O O O O O Hf O Hf O O O O O Hf Hf O Hf Hf O O O O O O O O Ba O Ba O O Ba O O Rb Ba O Ba Rb Ba O", "tags": "111100101001000000000101111000010101001010100010101100110001111111110011222122222111221121121212111112121112121222121121221212121221122121112122111111111111111", "positions_angstrom": [[7.486, 4.885, 9.282], [6.629, 6.243, 12.565], [0.92, 0.86, 12.83], [10.315, 7.26, 12.48], [0.617, 8.298, 5.941], [5.634, 7.336, 8.621], [6.147, 4.646, 12.12], [6.863, 6.361, 9.071], [0.948, 7.292, 11.313], [8.092, 10.269, 8.017], [0.619, 5.64, 6.076], [5.069, 7.933, 9.996], [3.835, 1.949, 5.45], [0.667, 4.243, 6.907], [4.625, 6.351, 7.795], [8.202, 0.136, 6.423], [4.425, 3.103, 7.692], [7.179, 9.641, 5.611], [0.771, 4.534, 8.505], [8.822, 2.155, 8.651], [4.677, 1.736, 8.53], [6.751, 4.262, 10.614], [8.435, 2.931, 7.284], [2.422, 7.799, 11.716], [4.709, 8.084, 12.344], [4.991, 6.62, 12.907], [3.525, 1.168, 11.407], [1.352, 7.004, 6.537], [7.817, 1.752, 6.3], [5.42, 7.312, 5.449], [9.778, 3.491, 6.584], [0.292, 8.297, 10.191], [3.579, 0.453, 6.094], [8.532, 2.286, 12.297], [2.006, 3.444, 6.474], [3.765, 8.582, 10.917], [9.753, 10.49, 5.942], [1.272, 7.04, 8.17], [4.612, 6.473, 14.443], [5.799, 8.831, 6.015], [4.083, 10.137, 11.286], [2.869, 7.014, 5.988], [1.887, 0.96, 11.54], [7.788, 0.97, 9.066], [6.238, 1.427, 8.854], [0.658, 9.84, 6.438], [9.031, 5.216, 9.676], [2.009, 0.063, 5.884], [0.46, 2.464, 13.238], [0.725, 9.852, 8.047], [8.047, 0.379, 10.53], [9.039, 6.545, 14.572], [3.978, 0.544, 7.672], [3.627, 3.347, 6.296], [10.106, 5.981, 13.544], [2.798, 8.809, 9.484], [5.976, 8.555, 7.608], [4.214, 4.76, 5.697], [7.401, 4.099, 7.807], [0.987, 5.543, 14.203], [0.971, 5.766, 10.758], [3.913, 1.87, 9.96], [9.863, 3.22, 12.272], [0.07, 4.717, 9.922], [8.51, 0.673, 12.091], [4.554, 5.254, 12.026], [1.318, 8.562, 8.936], [9.44, 4.686, 12.763], [4.566, 9.791, 5.533], [4.319, 6.324, 6.193], [10.051, 0.176, 12.229], [10.498, 3.349, 10.786], [6.901, 4.333, 23.019], [9.488, 2.58, 24.118], [4.238, 9.582, 24.11], [2.823, 4.296, 18.587], [9.49, 9.58, 24.115], [8.342, 0.833, 24.543], [5.492, 6.081, 22.534], [2.77, 6.082, 22.73], [1.654, 4.333, 23.022], [5.221, 6.052, 20.293], [2.157, 7.846, 17.028], [0.406, 2.546, 20.453], [9.488, 6.079, 24.117], [5.532, 4.336, 24.494], [6.65, 7.798, 20.836], [9.586, 1.07, 20.106], [0.282, 7.835, 24.484], [1.096, 7.792, 20.741], [6.992, 2.572, 18.956], [1.655, 7.833, 23.014], [1.775, 9.701, 19.008], [8.34, 4.333, 24.546], [4.126, 2.704, 18.577], [0.281, 4.328, 24.491], [8.06, 7.62, 16.963], [1.495, 0.868, 20.965], [2.508, 7.645, 18.894], [2.938, 0.952, 18.564], [3.414, 0.389, 16.844], [6.904, 7.828, 23.015], [4.208, 4.312, 20.486], [2.767, 2.585, 22.734], [6.701, 0.803, 20.898], [6.555, 5.978, 18.738], [4.134, 8.057, 20.147], [0.243, 2.575, 22.536], [5.389, 2.626, 20.288], [8.022, 6.079, 22.724], [6.576, 9.621, 18.755], [5.489, 2.591, 22.534], [6.905, 0.833, 23.016], [2.767, 9.584, 22.722], [0.305, 9.755, 20.365], [5.531, 0.834, 24.482], [7.986, 0.671, 18.927], [5.458, 9.584, 20.452], [8.341, 7.826, 24.543], [1.483, 4.29, 20.907], [8.017, 2.584, 22.729], [3.091, 7.836, 24.541], [8.738, 0.917, 17.198], [4.238, 2.584, 24.12], [1.334, 5.918, 18.91], [1.652, 0.832, 23.016], [9.052, 6.373, 19.434], [3.091, 0.831, 24.541], [3.871, 6.059, 18.66], [0.24, 9.584, 22.53], [5.532, 7.833, 24.487], [7.744, 7.823, 18.806], [7.946, 4.451, 19.037], [3.091, 4.336, 24.551], [4.24, 6.083, 24.12], [0.138, 5.847, 20.481], [5.49, 9.578, 22.527], [3.992, 1.963, 12.696], [9.153, 9.222, 19.354], [6.686, 4.377, 20.851], [0.247, 6.078, 22.537], [1.439, 2.445, 18.703], [0.281, 0.828, 24.49], [8.014, 9.58, 22.733], [3.104, 4.051, 14.083], [2.252, 4.204, 16.752], [0.123, 6.259, 16.644], [9.529, 4.029, 20.222], [6.316, 3.785, 13.419], [6.938, 5.668, 15.607], [7.594, 10.256, 12.99], [1.335, 0.164, 14.187], [9.18, 9.385, 15.176], [7.748, 8.185, 11.329], [4.27, 0.681, 20.081], [3.126, 9.031, 15.048], [5.974, 1.385, 14.57], [0.007, 2.48, 16.344], [8.745, 4.298, 17.251]]}, "structure_after_r2SCAN": {"cell_angstrom": [10.5, 10.5, 30.0], "elements": "Si O Si O O Si Si O Si O O O O Si O Si O O O O Si O Si O O Si Si Si O O O O Si O O Si O O O Si O O O Si O Si O O O O O O O Si Si O O O O O O O Si Si Si O Si O O Si O O Hf Hf Hf Hf Hf O O O Hf Hf O Hf Hf O O O O O O Hf O O O O O O Hf Hf O Hf O O O O O O Hf O O O Hf O Hf O Hf Hf O O O O O Hf O Hf O O O O O Hf Hf O Hf Hf O O O O O O O O Ba O Ba O O Ba O O Rb Ba O Ba Rb Ba O", "tags": "111100101001000000000101111000010101001010100010101100110001111111110011222122222111221121121212111112121112121222121121221212121221122121112122111111111111111", "positions_angstrom": [[7.516, 4.894, 9.26], [6.774, 6.22, 12.447], [0.953, 0.788, 12.79], [10.351, 7.251, 12.468], [0.617, 8.298, 5.941], [5.634, 7.336, 8.621], [6.242, 4.622, 12.051], [6.863, 6.361, 9.071], [0.984, 7.292, 11.304], [8.092, 10.269, 8.017], [0.619, 5.64, 6.076], [5.077, 7.92, 9.99], [3.835, 1.949, 5.45], [0.667, 4.243, 6.907], [4.625, 6.351, 7.795], [8.202, 0.136, 6.423], [4.425, 3.103, 7.692], [7.179, 9.641, 5.611], [0.771, 4.534, 8.505], [8.822, 2.155, 8.651], [4.677, 1.736, 8.53], [6.807, 4.2, 10.555], [8.435, 2.931, 7.284], [2.45, 7.812, 11.719], [4.748, 8.062, 12.341], [5.162, 6.61, 12.846], [3.521, 1.124, 11.363], [1.352, 7.004, 6.537], [7.817, 1.752, 6.3], [5.42, 7.312, 5.449], [9.778, 3.491, 6.584], [0.308, 8.293, 10.188], [3.579, 0.453, 6.094], [8.588, 2.262, 12.263], [2.006, 3.444, 6.474], [3.798, 8.568, 10.908], [9.753, 10.49, 5.942], [1.272, 7.04, 8.17], [4.853, 6.427, 14.392], [5.799, 8.831, 6.015], [4.137, 10.121, 11.246], [2.869, 7.014, 5.988], [1.894, 0.843, 11.481], [7.788, 0.97, 9.066], [6.238, 1.427, 8.854], [0.658, 9.84, 6.438], [9.055, 5.25, 9.669], [2.009, 0.063, 5.884], [0.532, 2.397, 13.17], [0.725, 9.852, 8.047], [8.074, 0.367, 10.517], [9.163, 6.39, 14.56], [3.978, 0.544, 7.672], [3.627, 3.347, 6.296], [10.215, 5.922, 13.492], [2.81, 8.793, 9.478], [5.976, 8.555, 7.608], [4.214, 4.76, 5.697], [7.401, 4.099, 7.807], [1.157, 5.547, 14.058], [1.001, 5.773, 10.738], [3.894, 1.865, 9.94], [9.932, 3.17, 12.228], [0.088, 4.72, 9.921], [8.521, 0.65, 12.088], [4.678, 5.276, 11.943], [1.33, 8.563, 8.929], [9.545, 4.65, 12.692], [4.566, 9.791, 5.533], [4.319, 6.324, 6.193], [10.056, 0.116, 12.236], [10.542, 3.322, 10.733], [7.486, 3.759, 22.831], [10.074, 2.006, 23.93], [4.824, 9.008, 23.922], [3.372, 3.734, 18.377], [10.076, 9.006, 23.927], [8.927, 0.259, 24.355], [6.077, 5.507, 22.347], [3.356, 5.508, 22.542], [2.24, 3.759, 22.834], [5.769, 5.484, 20.12], [2.623, 7.303, 16.845], [0.976, 1.974, 20.274], [10.073, 5.505, 23.929], [6.118, 3.762, 24.306], [7.204, 7.234, 20.677], [10.168, 0.478, 20.021], [0.867, 7.261, 24.296], [1.682, 7.203, 20.54], [7.559, 2.007, 18.8], [2.24, 7.259, 22.826], [2.367, 9.131, 18.835], [8.926, 3.759, 24.358], [4.692, 2.145, 18.39], [0.867, 3.754, 24.304], [8.472, 7.201, 16.9], [2.109, 0.311, 20.765], [3.054, 7.054, 18.674], [3.471, 0.414, 18.397], [3.846, -0.091, 16.635], [7.489, 7.254, 22.828], [4.774, 3.749, 20.297], [3.353, 2.011, 22.546], [7.268, 0.245, 20.732], [7.097, 5.432, 18.58], [4.705, 7.483, 19.94], [0.829, 2.001, 22.348], [5.958, 2.058, 20.104], [8.608, 5.505, 22.536], [7.145, 9.089, 18.636], [6.074, 2.017, 22.346], [7.49, 0.259, 22.828], [3.353, 9.009, 22.534], [0.91, 9.184, 20.194], [6.116, 0.26, 24.295], [8.568, 0.116, 18.835], [5.982, 9.029, 20.282], [8.927, 7.252, 24.355], [2.054, 3.718, 20.722], [8.602, 2.01, 22.541], [3.677, 7.262, 24.353], [9.353, 0.425, 17.142], [4.824, 2.01, 23.932], [1.872, 5.328, 18.685], [2.238, 0.258, 22.828], [9.62, 5.806, 19.253], [3.676, 0.257, 24.353], [4.431, 5.488, 18.444], [0.826, 9.01, 22.342], [6.117, 7.259, 24.299], [8.293, 7.292, 18.759], [8.491, 3.9, 18.832], [3.676, 3.762, 24.363], [4.825, 5.509, 23.932], [0.717, 5.262, 20.284], [6.076, 9.004, 22.339], [3.965, 1.931, 12.645], [9.745, 8.652, 19.22], [7.257, 3.816, 20.671], [0.832, 5.504, 22.349], [2.002, 1.908, 18.515], [0.867, 0.254, 24.302], [8.6, 9.006, 22.546], [3.28, 4.042, 13.951], [2.844, 3.669, 16.535], [0.367, 5.924, 16.574], [10.127, 3.443, 19.935], [6.369, 3.741, 13.34], [7.109, 5.399, 15.608], [7.594, 10.229, 12.964], [1.398, 0.121, 14.158], [9.199, 9.14, 15.052], [7.944, 8.168, 11.233], [4.841, 0.127, 19.892], [3.209, 8.701, 14.834], [5.843, 1.246, 14.527], [0.567, 1.971, 16.164], [9.188, 3.839, 17.021]]}, "run_times": ["melt and quench of 2 cells with the learned potential PET-MAD, 64 runs (159 atoms): 1,761 to 6,635 s each on 4 vCPUs (AMD EPYC, Intel Xeon).", "r²SCAN relaxation, 123 runs (159 atoms): 126 to 4,817 s each on 16 vCPUs (AMD EPYC, Intel Xeon).", "HSE06 single point, 4 runs (159 atoms): 655 to 1,001 s each on 16 vCPUs (Intel Xeon)."]}